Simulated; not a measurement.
{"formula": "LaYS2", "space_group": "R3m", "property": "orbital make-up of the electronic states", "method": {"name": "r²SCAN, with Löwdin's projections of the states", "program": "our DFT code", "known_error": "In our tests on 61 crystals, our DFT code and VASP agreed within 0.05 eV on a centre and 1 point on a share nine times in ten, but another choice of orbitals often changes a share by 10 to 60% of itself, and typically moves a centre by 0.1 eV, or by 0.3 for an early metal's d and 0.7 for a metal's p."}, "notes": ["Our DFT code projects the states on free atoms' orbitals, made orthogonal by Löwdin's method, and our own script averages over energy, so counts and shares are approximate.", "A shell's centre is the mean energy of the middle 80% of its filled states, over all its element's atoms, and its marks are the means around their 10% and 90% points. Its count includes its share of the bonds, so a formally empty shell has one too.", "Energies are from the Fermi level, and states are counted down to −12 eV, or −17 for La 5d, Y 4d and S 3p. A shell may have gaps between its marks, so its centre is a mean and needn't be a level. Weight in a distant band can pull a mark far out, and the centre too.", "Densities of states are of both spins, and are converged to about 5%, except beside narrow peaks and in dips. Those at the Fermi level are averaged over about 0.1 eV, so beside a steep edge they take in its tail.", "The rest of the states lies in shells that aren't named, such as most elements' outer s, or in no orbital, as between the atoms. Most metals' empty p shells aren't projected on, so their neighbours' counts and shares take in part of that weight.", "The d shells of La and Y are wide enough to take in part of the neighbours' states, so their weight in the filled states and at the Fermi level can be too high.", "The f shell of La is empty in the free atom, so its count is mixed in from other states, and its weight in the filled states and at the Fermi level depends much on the projection."], "structure": {"cell": {"a": 3.953, "c": 20.988}, "sites": [["La", "3a", 0, 0, 0], ["Y", "3a", 0, 0, 0.1773], ["S", "3a", 0, 0, 0.5805], ["S", "3a", 0, 0, 0.7632]], "relaxed_in": "r²SCAN", "starting_structure": "a calculated one from the Alexandria database"}, "values": {"filled_shells": {"La 5d": {"electrons_per_atom": 2.2, "centre_eV": null, "lower_mark_eV": null, "upper_mark_eV": -0.4}, "La 4f": {"electrons_per_atom": 0.2, "centre_eV": -2.87, "lower_mark_eV": -5.5, "upper_mark_eV": -0.3}, "Y 4d": {"electrons_per_atom": 2.0, "centre_eV": null, "lower_mark_eV": null, "upper_mark_eV": -0.6}, "S 3p": {"electrons_per_atom": 4.6, "centre_eV": -4.94, "lower_mark_eV": -6.0, "upper_mark_eV": -4.1}}, "states_at_the_fermi_level_per_eV_per_atom": 0.23, "mean_states_per_eV_per_atom_in_ranges_from_the_fermi_level": {"−1.5 to 0 eV": 0.33, "−0.3 to 0 eV": 0.18, "0 to 0.3 eV": 0.31, "0 to 1.5 eV": 0.83}, "shares_at_the_fermi_level_percent": {"La 5d": 44, "Y 4d": 33, "La 4f": 11, "S 3p": 5, "the rest": 8}, "states_at_the_fermi_level_per_eV_per_atom_of_its_element": {"La 5d": 0.4, "La 4f": 0.097, "Y 4d": 0.3, "S 3p": 0.022}}, "ground_state": {"method": "r²SCAN", "program": "our DFT code", "energy_above_hull_meV_per_atom": 58, "magnetic_order": "none"}, "notes_on_the_results": {"notes": ["Part of La 5d lies far down, among the s bands, which pull its lower mark down to −9.5 eV, and can pull its centre too, which comes out at −3.10 eV, so neither is given as a value.", "Part of Y 4d lies far down, among the s bands, which pull its lower mark down to −11.2 eV, and can pull its centre too, which comes out at −4.18 eV, so neither is given as a value.", "Within 1.5 eV of the Fermi level the density of states, per eV and atom and averaged over about 0.1 eV, is highest (1.95) at the upper end of that range. Within 1.5 eV of the Fermi level it is lowest (0.087) at the lower end of that range.", "The remaining notes are on the crystal's structure and ground state.", "The crystal lies 58 meV per atom above another structure of this formula, one built by analogy with a form of LaTmS₂, in space group R-3m."]}, "run_times": {"this_property": ["Our DFT code, r²SCAN single point with density of states (4 atoms, 11×11×11 k-mesh, 19×19×19 k-mesh for the density of states): 34 s on 16 vCPUs (Intel Xeon)."]}}